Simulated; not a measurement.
{"formula": "HfNiRhIn", "space_group": "F-43m", "property": "Bader charges", "method": {"name": "r²SCAN, with Bader's analysis of the density", "program": "our DFT code", "known_error": "In our tests on over 100 crystals, our DFT code's and VASP's mean charges of an element differed by 0.01 e in the median, and by about 0.3 e at most, in perchlorates, where our DFT code's match a calculation with all the electrons."}, "notes": ["A Bader charge is not an oxidation state: in a salt it's usually smaller, and in an alloy it also counts how the atoms share the space.", "Our own script averages the atoms' charges, and gives any maximum of the density on a bond between two like atoms of a non-metal or metalloid to those atoms.", "Electrons between the atoms, as in an electride, count as an atom's unless the density has a maximum there.", "The values leave out spin–orbit coupling."], "caution": "The crystal's structure or ground state is in some doubt; see the notes after the results.", "structure": {"cell": {"a": 6.357}, "sites": [["Hf", "4a", 0, 0, 0], ["Ni", "4c", 0.25, 0.25, 0.25], ["Rh", "4d", 0.75, 0.75, 0.75], ["In", "4b", 0.5, 0.5, 0.5]], "relaxed_in": "r²SCAN", "starting_structure": "a calculated one from the Open Quantum Materials Database"}, "values": {"mean_charges_e": {"Hf": 1.65, "Ni": -0.6, "Rh": -1.31, "In": 0.27}, "mean_basin_volumes_Å3": {"Hf": 13.2, "Ni": 14.8, "Rh": 19.8, "In": 16.4}}, "ground_state": {"method": "r²SCAN", "program": "our DFT code", "energy_above_hull_meV_per_atom": 51, "magnetic_order": "antiferromagnetic"}, "notes_on_the_results": {"notes": ["The remaining notes are on the crystal's structure and ground state.", "Only some starts reach its moments, and DFT often gives such a metal moments that the real one lacks, so this one's may not be real."]}, "run_times": {"this_property": ["Our DFT code, r²SCAN single point with Bader charges (8 atoms, 1,728 k-points, spin-polarised): 59 s on 16 vCPUs (AMD EPYC)."]}}